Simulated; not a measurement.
{"formula": "TlAlMo2O8", "space_group": "P-3m1", "property": "electric field gradients and quadrupole couplings", "method": {"name": "r²SCAN", "program": "dft", "known_error": "In our tests on 74 crystals, 83 quadrupole couplings of various elements lay typically 10% from the measured ones, and within 25% four times in five, though small ones can be far off."}, "notes": ["The gradients are for atoms at rest. Vzz is the tensor's principal value of largest size. A coupling is the size of eQVzz/h, for the isotope's tabulated quadrupole moment Q (Stone, IAEA, INDC(NDS)-0833, 2021). A site's number counts its element's sites in the structure's order.", "Spin–orbit coupling is left out, which can move the gradients at and beside Tl. In our tests it moved some heavy elements' by next to nothing, and Bi's in Bi₂Se₃ by over half.", "We haven't compared a gradient at Tl with measurement, so the known error doesn't cover it.", "The remaining notes are on the crystal's structure and ground state.", "In a wide-gap oxide of Ti, V, Nb, Ta, Mo or W, the gap in r²SCAN is typically 0 to 15% below the measured edge of absorption, by our tests."], "structure": {"cell": {"a": 5.566, "c": 7.362}, "sites": [["Tl", "1a", 0, 0, 0], ["Al", "1b", 0, 0, 0.5], ["Mo", "2d", "1/3", "2/3", 0.2738], ["O", "2d", "1/3", "2/3", 0.0397], ["O", "6i", 0.1582, 0.8418, 0.3491]], "relaxed_in": "r²SCAN", "starting_structure": "a calculated one from the Materials Project"}, "values": {"sites": {"Tl": {"Vzz_1e21_V_per_m2": -8.72, "asymmetry": 0.0}, "Al": {"Vzz_1e21_V_per_m2": -0.063, "asymmetry": 0.0, "Vzz_axis": "along c", "isotope": "27Al", "quadrupole_coupling_size_MHz": 0.223, "highest_NQR_line_MHz": 0.067}, "Mo": {"Vzz_1e21_V_per_m2": 2.35, "asymmetry": 0.0, "isotope": "95Mo", "quadrupole_coupling_size_MHz": 1.25, "highest_NQR_line_MHz": 0.375}, "O1": {"Vzz_1e21_V_per_m2": 0.9, "asymmetry": 0.0, "isotope": "17O", "quadrupole_coupling_size_MHz": 0.555, "highest_NQR_line_MHz": 0.166}, "O2": {"Vzz_1e21_V_per_m2": 3.92, "asymmetry": 0.26, "isotope": "17O", "quadrupole_coupling_size_MHz": 2.42, "highest_NQR_line_MHz": 0.718}}}, "ground_state": {"method": "r²SCAN", "program": "dft", "energy_above_hull_meV_per_atom": 0, "magnetic_order": "none"}, "notes_on_the_results": {"notes": ["By Löwdin's projections, Al's p orbital along the axis of Vzz holds 0.44 electrons, and the two across it 0.42 each on average. These counts move charge from anions to cations, so they compare only between sites with like neighbours, and to about 0.03 electron. In our tests an imbalance of under 0.2 electron followed the gradient poorly."]}, "run_times": {"this_property": ["r²SCAN single point with electric field gradients (12 atoms, 240 k-points): 15 s on 4 vCPUs (AMD EPYC).", "r²SCAN single point (12 atoms, 240 k-points): 11 s on 4 vCPUs (AMD EPYC).", "Together these used 1.7 vCPU-minutes."]}}